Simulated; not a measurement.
{"formula": "Rb2K2OsO4", "space_group": "C2/m", "property": "magnetic ordering temperature, exchange couplings and magnons", "method": {"name": "r²SCAN fit to collinear orders' energies, with a classical Monte Carlo", "program": "The DFT code and UppASD 6.0.2", "known_error": "On insulators in our tests, it came within a quarter of the measured ordering temperature for 8 of 17, and was mostly too high."}, "notes": ["These values belong to the calculated collinear order, which may well not be the real one, and another order would have others.", "The couplings are from the energies of collinear orders, with the relaxed crystal held. 16 runs were made, in cells of up to 36 atoms. The k-meshes have 36 to 64 points.", "The model leaves out anisotropy, which can hold a collinear order against a small gain.", "The Curie–Weiss temperature is much rougher than an ordering temperature, and can have the wrong sign where couplings compete.", "A coupling's neighbours are the number of such pairs that an atom of its first site has, on average.", "With the same couplings, quantum spins S would have mean-field and Curie–Weiss temperatures (S + 1)/S times as large as these classical ones.", "The values leave out spin–orbit coupling.", "The remaining notes are on the crystal's structure and ground state.", "The magnetic orders were compared without spin–orbit coupling, which is strong on Os, and can change which is lowest.", "r²SCAN can choose the wrong magnetic order, or give one to a crystal that really has none."], "caution": "Some of these results are doubtful; see the notes after them.", "values": {"neel_temperature_K": null, "mean_field_temperature_K": null, "curie_weiss_temperature_K": -2.7, "model_keeps_the_order": false, "magnon_bandwidth_meV": null, "mean_spins_with_what_they_induce_μB": {"Os": 2.0}, "chief_couplings": [{"pair": "Os–Os", "distance_Å": 5.83, "neighbours": 4, "spins": "half opposed", "J_meV": 0.13}, {"pair": "Os–Os", "distance_Å": 6.09, "neighbours": 2, "spins": "opposed", "J_meV": -0.22}, {"pair": "Os–Os", "distance_Å": 6.41, "neighbours": 2, "spins": "opposed", "J_meV": -0.27}, {"pair": "Os–Os", "distance_Å": 7.25, "neighbours": 4, "spins": "half opposed", "J_meV": -0.06}, {"pair": "Os–Os", "distance_Å": 8.84, "neighbours": 4, "spins": "parallel", "J_meV": 0.0}]}, "structure": {"cell": {"a": 9.745, "b": 6.405, "c": 6.089, "beta": 108.2}, "sites": [["Rb", "4i", 0.3824, 0, 0.1604], ["K", "4i", 0.1952, 0, 0.5885], ["Os", "2a", 0, 0, 0], ["O", "8j", 0.1107, 0.2087, 0.1982]], "relaxed_in": "r²SCAN", "starting_structure": "a calculated one, made by putting other elements into a structure from the Materials Project or the Crystallography Open Database and relaxing it with the learned potential PET-OMat"}, "ground_state": {"method": "r²SCAN", "program": "dft", "energy_above_hull_meV_per_atom": 3, "magnetic_order": "antiferromagnetic", "kind_of_order_is_decided_in_this_method": false}, "notes_on_the_results": {"notes": ["They are fitted to E = −Σ J e·e over pairs of unit vectors, so a positive J favours parallel spins. There are 5 couplings, out to 8.8 Å, which take in those of longer bonds. The fit misses the energies by 0.00 meV per spin, where those energies span 1.1 meV per spin.", "All of one atom's couplings add up to: Os +0.96 meV. In such a sum each counts as positive where it favours this order. In the model, parallel spins lie 0.83 meV per spin above this order, with the structure held.", "Cooled in UppASD, the model ends in a spiral or canted state, 0.07 meV per spin below this order. That gain is 12.9% of the cooled state's energy. In that state the Os–Os pairs at 5.83 Å that are opposed in this order have a mean cosine of +0.33, and the Os–Os pairs at 7.25 Å that are parallel in this order have a mean cosine of −0.31.", "In a classical Monte Carlo (UppASD) the cooled state orders at 2.5 K, against 4.2 K in mean field. Since that state isn't the collinear order that was calculated, neither of its temperatures is given as a value.", "The remaining notes are on the crystal's structure and ground state.", "The magnetic order is undecided, since the lowest states are too close to rank with confidence.", "The gap depends on the order: in r²SCAN and on the same k-points, another state, with a net moment of 2.0 μB per formula unit, has a gap that is 0.14 eV narrower.", "Without a U, the gap in r²SCAN of a compound with moments on an open d shell can be several times too narrow."]}, "run_times": {"this_property": ["r²SCAN single point, 16 runs (spin-polarised): from 6 s (18 atoms, 60 k-points) to 72 s (36 atoms, 36 k-points) on 16 vCPUs, summing to 5.6 min.", "UppASD, classical Heisenberg Monte Carlo temperature scan with the model's ground state (2 spins and 16 couplings per cell, supercells of some thousands of spins): 31 s on 16 vCPUs (AMD EPYC).", "Together these used 98 vCPU-minutes."]}}